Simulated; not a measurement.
{"formula": "Ba2AgSi3", "space_group": "Fddd", "property": "refractive index and optical absorption", "method": {"name": "r²SCAN by independent particles, moved to HSE06's gap, without excitons, local fields, phonons or spin–orbit coupling", "program": "dft"}, "notes": ["The remaining notes are on the crystal's structure and ground state.", "In an intermetallic compound, boride, carbide or silicide of a transition metal, the gap in r²SCAN can be too wide as well as too narrow."], "caution": "Some of these results are doubtful; see the notes after them.", "structure": {"origin_choice": 2, "cell": {"a": 8.615, "b": 14.934, "c": 19.893}, "sites": [["Ba", "16g", 0.125, 0.125, 0.0006], ["Ba", "16g", 0.125, 0.125, 0.5004], ["Ag", "16f", 0.125, 0.292, 0.125], ["Si", "16f", 0.125, 0.4653, 0.125], ["Si", "32h", 0.114, 0.2953, 0.878]], "relaxed_in": "r²SCAN", "starting_structure": "a measured one from the Crystallography Open Database"}, "values": {"refractive_index_at_589_nm": null, "onset_of_direct_absorption_at_1_per_μm_eV": null}, "ground_state": {"method": "r²SCAN", "program": "dft", "energy_above_hull_meV_per_atom": 0, "magnetic_order": "none"}, "notes_on_the_results": {"notes": ["The unshifted direct gap is under 0.15 eV. The dipoles grow as one over that gap, and a shift doesn't shrink them, so the absorption near the edge can be far too high. So none of the figures in these notes is given as a value.", "Optical spectrum by independent particles, in the DFT code with r²SCAN, without excitons, local fields, phonons or spin–orbit coupling. Every transition is moved up by 0.09 eV, which makes the least direct gap 0.19 eV, as in HSE06. The band gap in HSE06 is 0.17 eV, and without phonons nothing is absorbed between the two.", "The transition across r²SCAN's least direct gap, at Γ, is weak: its Kane energy 2|p|²/m is 0.12 eV, as a mean over polarisations (0.00 along a, 0.37 along b and 0.00 along c). The first one at that point whose mean Kane energy is 1 eV or more lies 1.12 eV higher.", "Averaged over polarisations, absorption reaches 1 per μm (10⁴ cm⁻¹) at 0.24 eV, which is 0.08 eV above the band gap of 0.17 eV, and 10 per μm at 0.72 eV. At 589 nm (2.10 eV) it is 33 per μm.", "Some polarisation reaches 1 per μm at 0.21 eV, and at 0.42 eV all of them do, a spread of 0.21 eV. By axis, it is first reached at 0.42 eV along a, 0.21 eV along b and 0.34 eV along c.", "Up to 7 eV, the mean ε₂ has peaks of 20 at 1.0 eV, 15 at 2.4 eV and 14 at 3.4 eV.", "With the ions held, the mean permittivity is 27.03 in the static limit, for a long-wave index of 5.20 and a birefringence of 1.503. At 589 nm the mean refractive index is 3.60 (3.94 along a, 3.69 along b and 3.16 along c), with a birefringence of 0.783. That photon's energy lies above the direct gap, so the index there is the real part of a complex one, and can change fast with the wavelength. The mean index doesn't rise from 656 nm to 486, where it is 3.46 and 3.18, so it has no Abbe number.", "Sunlight (AM1.5G) offers 69.0 mA/cm² above the band gap of 0.17 eV, of which a film 500 nm thick on a mirror, with no reflection at its front, absorbs 68.9. With only the radiative loss of a perfect absorber with that gap, the film's efficiency would be 0.8%.", "The remaining notes are on the crystal's structure and ground state.", "Learned potentials relaxed some other structures of this formula and put them higher, and DFT didn't calculate them, so one may still be lower."], "on_the_method": {"known_error": "Our tests don't cover a spectrum that fails its checks."}}, "run_times": {"this_property": ["HSE06 single point with band energies, 3 runs (24 atoms, 45 k-points): from 42 s (bands at 2 k-points) to 54 s (bands at 4 k-points) on 32 vCPUs (AMD EPYC), summing to 2.4 min.", "r²SCAN single point with independent-particle optics, 2 runs (24 atoms, 4×4×4 k-mesh): 17 s (1 k-point for the optics, 71 empty bands) and 20 min (155 empty bands) on 16 vCPUs (AMD EPYC).", "Together these used 6.6 vCPU-hours."]}}